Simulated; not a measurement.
{"fragment": "SiI2N(C(CH3)(NCH(CH3)2))(CH(CH3)2)", "formula": "SiC8H17N2I2", "face": "NiSi(111)", "about": "Part of a network of reactions for the thermal atomic layer deposition of NiSi on itself. The slab was cut from the crystal at rev-vdW-DF2's lattice (a = 5.156, b = 3.364, c = 5.600 Å), and is 8.2 Å thick, with its lowest 57% of atoms held and Ni and Si outermost. In rev-vdW-DF2 it had the lowest surface energy, by only 1 to 3%, of 39 endings of 9 low-index faces that aren't polar, each in its smallest cell, at chemical potentials midway between those of the film's equilibria with its two neighbouring solids. In rev-vdW-DF2's tests of this slab with Cl, CO and an adatom, a finer k-mesh than the energies' moved an energy of adsorption by up to 0.01 eV (0.8%), a wider cell (where the site was the same) by 0.009 eV (0.7%), and more held layers by 0.03 eV (2.3%), where the percentages are of those energies' mean size.", "method": "Plane-wave PAW DFT. rev-vdW-DF2 made the structures and vibrations, from starts that learned potentials proposed, and r²SCAN+rVV10, optB88-vdW and RPBE are single points on those structures. optB88-vdW is close kin to rev-vdW-DF2, so their agreement shows little, and RPBE has no dispersion, so it binds large fragments too weakly. A star marks what is adsorbed. Each fragment is alone in its cell on a clean face, where a film that grows is crowded and rough. Energies are electronic, with no zero-point energy unless they say so. The slab is Ni56Si64, with its lowest 68 atoms held, in a cell of 1.54 nm² by 27.5 Å, with a dipole correction. Its k-mesh is 2×2 shifted for structures and 3×3 shifted for energies, which are extrapolated from a Gaussian smearing of 0.2 eV. Each energy had a search for lower electronic states. rev-vdW-DF2's also tested for a magnet, and the other methods have spin only where it found one. Free molecules and solids were relaxed in rev-vdW-DF2 too, in cells and meshes of their own, and each method has one cutoff for them and the slab. Atoms count as bonded within 1.22 times the sum of their covalent radii plus 0.1 Å, and hollows of different stacking aren't told apart. Wavenumbers are with the slab held still, so by the reduced mass the stretch of a bond to one of its atoms is too low, by up to about half where that atom is much the lighter.", "search": "The learned potential PET-MAD relaxed 112 starts, which were made by docking it at random sites. It then tried 96 changes to the lowest. Another learned potential relaxed 144 more starts. DFT relaxed 4 of the proposed structures.", "known_errors": ["Against 9 binding energies of H, O and small molecules on Ru, Rh and Ir, derived from measurements, the mean absolute error was 0.33 eV (29% of the mean size) in rev-vdW-DF2, 0.49 (43%) in r²SCAN+rVV10, 0.33 (29%) in optB88-vdW and 0.29 (25%) in RPBE. In rev-vdW-DF2, all of them were too strong. RPBE's error is mostly that of NH₃ and two alkanes, which it binds too weakly or not at all. In rev-vdW-DF2, 7 differences between them of over 0.2 eV (0.61 on average) were 25% off, and 100% had the right sign. So rev-vdW-DF2 missed our pass mark (0.2 eV and 25%, with differences under 50% off and 85% right in sign). Trends between faces are barely tested. No measured case had a halogen, a precursor or a large ligand, or was on Mo or a compound.", "A random 75 early fragments were searched again, about three times as hard and from another seed. In rev-vdW-DF2 that found a state over 0.1 eV lower (3% of a mean formation energy) in 6 of them, by at most 0.8 eV. The larger ones among them had had about 50 to 65 starts on PET-MAD, where later ones have 112."], "first_starts_that_became_something_else_on_PET-MAD": {"SiIN(C(CH3)(NCH(CH3)2))(CH(CH3)2)* + I*": 31, "[CH3][CH]([CH3])[N]1[C]2([CH3])[N]([CH]([CH3])[CH3])[Si]12[I]* + I*": 14, "SiN(C(CH3)(NCH(CH3)2))(CH(CH3)2)* + 2 I*": 7, "CH3CH(CH3)NCCH3* + SiI2NCH(CH3)2*": 3, "others": 11}, "formation_energy_eV": {"reaction": "8 CH4(g) + 2 NH3(g) + SiH4(g) + 2 HI(g) → SiI2N(C(CH3)(NCH(CH3)2))(CH(CH3)2)* + 13.5 H2(g)", "rev-vdW-DF2": 2.42, "r²SCAN+rVV10": 3.11, "optB88-vdW": 2.19, "RPBE": 6.97, "range": "4.78 eV, 130% of their mean size (0.92 eV without RPBE)", "signs": "agree"}, "in_rev-vdW-DF2": {"bonded": "N to 1 Si; Si to 1 Ni; I to 1 Si", "bonds_to_the_slab_Å": {"N6–Si(s)": [1.9], "Si28–Ni(s)": [2.2], "I30–Si(s)": [2.82]}, "own_bonds_Å": {"C1–C5": 1.5, "C5–N6": 1.34, "N6–C7": 1.5, "C7–C9": 1.53, "C7–C13": 1.53, "C5–N17": 1.35, "N17–C18": 1.5, "C18–C20": 1.53, "C18–C24": 1.53, "N17–Si28": 1.86, "Si28–I29": 2.57, "Si28–I30": 2.71}, "bader_charge_e": -0.38, "bader_charges_e": {"C1": 0.02, "C5": 1.0, "N6": -1.36, "C7": 0.29, "C9": 0.02, "C13": 0.01, "N17": -1.39, "C18": 0.31, "C20": 0.02, "C24": 0.01, "Si28": 1.3, "I29": -0.46, "I30": -0.34}, "work_function_eV": {"clean": 4.92, "with_it": 4.0}, "d_band_centre_of_the_bonded_atoms_when_clean_eV": -2.01, "largest_move_of_a_slab_atom_Å": 0.2, "poses_and_their_eV_above_it_on_the_structures_mesh": [["N to 1 Si; Si to 1 Ni; I to 1 Si", 0.0], ["N to 1 Si; Si to 1 Ni; I to 1 Si", 0.2], ["C to 1 Si; N to 1 Si; Si to 1 Ni and 1 Si; I to 1 Si", 0.3]], "structure_Å": "C1 0.00 0.00 4.21; H2 0.81 0.73 4.05; H3 -0.85 0.53 4.65; H4 0.33 -0.75 4.92; C5 -0.42 -0.64 2.91; N6 -1.06 0.07 1.98; C7 -1.73 1.37 2.29; H8 -2.08 1.70 1.30; C9 -2.99 1.19 3.14; H10 -2.77 0.89 4.18; H11 -3.65 0.43 2.70; H12 -3.53 2.14 3.16; C13 -0.82 2.51 2.78; H14 -0.70 2.53 3.87; H15 -1.29 3.46 2.49; H16 0.17 2.47 2.31; N17 -0.17 -1.95 2.69; C18 1.02 -2.64 3.29; H19 1.19 -3.47 2.59; C20 0.77 -3.26 4.68; H21 -0.22 -3.72 4.76; H22 1.53 -4.03 4.86; H23 0.86 -2.52 5.49; C24 2.29 -1.79 3.27; H25 2.37 -1.11 4.13; H26 2.35 -1.19 2.34; H27 3.16 -2.46 3.29; Si28 -1.60 -2.86 1.95; I29 -3.30 -2.77 3.87; I30 -0.86 -5.44 2.37; Si(s) -1.05 -0.44 0.15; Ni(s) -2.28 -2.46 -0.10; Si(s) 0.06 -6.53 -0.06"}, "run_times": ["a search for a fragment's poses with the learned potential PET-MAD (150 atoms): 1,322 s on 16 vCPUs (AMD EPYC).", "relaxations with a learned potential, and not DFT (150 atoms): 40 s on one shared H100.", "rev-vdW-DF2 relaxation of a slab, 5 runs (120 to 150 atoms): 55 to 769 s each on 16 vCPUs (AMD EPYC, Intel Xeon).", "rev-vdW-DF2 single point on a slab, with a search for lower electronic states, 3 runs (120 to 150 atoms): 36 to 1,528 s each on 16 vCPUs (AMD EPYC, Intel Xeon).", "r²SCAN+rVV10 single point on a slab, with a search for lower electronic states, 2 runs (120 to 150 atoms): 214 to 362 s each on 16 vCPUs (AMD EPYC).", "optB88-vdW single point on a slab, with a search for lower electronic states, 2 runs (120 to 150 atoms): 69 to 218 s each on 16 vCPUs (AMD EPYC, Intel Xeon).", "RPBE single point on a slab, with a search for lower electronic states, 2 runs (120 to 150 atoms): 54 to 106 s each on 16 vCPUs (AMD EPYC).", "rev-vdW-DF2 force constants of an adsorbate by finite differences in the DFT code, 5 runs (150 atoms): 990 to 3,442 s each on 16 vCPUs (AMD EPYC, Intel Xeon)."]}